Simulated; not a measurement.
{"film": "Ir", "face": "Ir(111)", "precursor": "IrCp(CO)2", "co_reactants": ["H2O"], "abbreviations": {"CpH": "cyclopentadiene, C5H6", "Cp": "cyclopentadienyl, C5H5"}, "about": "A calculated cycle of thermal atomic layer deposition (ALD), in growth on one face of the film itself, so it says nothing of nucleation on another material. Its values are calculated, and use a measurement only where they say so. The precursor and the process may never have been tried, and volatility wasn't calculated. * marks an adsorbed species, (g) a gas and (s) a solid. Formulas show which atoms are joined, and no multiple bonds.", "caveat": "In rev-vdW-DF2's tests of this slab with Cl, CO and an adatom, a finer k-mesh than the energies' moved an energy of adsorption by up to 0.02 eV (1.0%), a wider cell (where the site was the same) by 0.05 eV (2.3%), and more held layers by 0.06 eV (2.9%), where the percentages are of those energies' mean size.", "series": ["Thermal ALD on Ir(111) with H2O, in which the metal's precursor changes", "Thermal ALD on Ir(111) from IrCp(CO)2, in which the co-reactant changes", "Thermal ALD from IrCp(CO)2 and H2O, in which the film or its face changes"], "conditions": "IrCp(CO)2 at 10 Pa for 2 s, then H2O at 100 Pa for 10 s, each followed by 5 s in vacuum.", "method": {"slab": "The slab was cut from the crystal at rev-vdW-DF2's lattice (a = 3.859 Å), and is 11.1 Å thick, with its lowest 67% of atoms held.", "dft": "Plane-wave PAW DFT in our DFT code. Each adsorbed fragment and each step was calculated alone on a slab about 11 to 14 Å wide. Learned potentials proposed poses and paths, and rev-vdW-DF2 gave the structures and the adsorbates' harmonic vibrations. r²SCAN+rVV10, optB88-vdW and RPBE are single points on those. optB88-vdW is close kin to rev-vdW-DF2, so their agreement shows little. RPBE has no dispersion, and can leave a molecule unbound on those structures, which acts as a false barrier to its landing, so its kinetics means little for bulky precursors.", "network": "The steps were listed by rule: the loss of each ligand, the scissions of small fragments, chosen transfers of H and of ligands, and the ways to volatile products. A step outside that list may be faster. A metal complex or silane that any of our cycles doses is taken only in the pose in which it lands, even where a step makes it on the face. Some have a form that is lower by 0.2 to about 2 eV, so such a step can be far too slow. A larger ligand breaks down only by the one or two routes that a rough search with the learned potential PET-MAD found easiest, and takes H in one order. That choice matters: for one Ru precursor, adding other cycles' carbon fragments cut the growth 7 to 600 times, and the precursor's own deposition thousands of times.", "rates": "Harmonic transition-state theory, on the adsorbates' own modes less a saddle's lowest, with those under 50 cm⁻¹ raised to that, and ideal gases with their full entropy. There's no tunnelling, and equivalent paths count once. Diffusion and a molecule's landing in its adsorbed state are assumed to have no barrier. An atom joins or leaves a solid, with no barrier, as a bare adatom. On a flat face a lone one usually lies well above the solid, so the last ligand may leave more easily at a real step or island. A metal atom can also do so with one of the face's O, as at a kink, and in a further run with one halogen. Either can give etching, which may or may not be real. Where DFT's layers of a compound film's own elements, or of Al or Zn, gather into islands, atoms also pass straight between those and the solids, which can speed etching as well as growth, though a step's values are a lone adatom's. Other atoms first have to leave theirs.", "simulation": "Our own mean-field rate equations, with 15 sites a nm² and nothing fitted to measurements, ran from the clean face for up to 100 cycles. Residues can go on building up for thousands, so even a growth that isn't marked as still changing may later fall, or stop. By-products never return, one with a metal, Si or B but no C or H leaves no faster than its vapour pressure in that functional allows (where it isn't also a reactant, and the calculated solids and 100 Pa of O2 can make it up; RPBE's is often many powers of ten above the others', and can give false etching), and the face keeps its structure. In a cycle, residues stay on top and block the face, and a solid that their chemical potentials favour is only noted. The precursor was also run by itself, on the steps that all its cycles on this face share, and once more with its metal's carbides, nitrides, oxides and phosphides free to grow and one atomic layer of the film within reach. Any carbon of its own can also become graphite, with no barrier, in a third such run, and in no other. In those three its own O, and its N except on a nitride, are crowded as its other fragments are. No other solid has a surface of its own, so the model can miss the growth of an oxide that ends a real window. The cycles ended sooner only where they repeated exactly, or were very slow to integrate. Any others are marked as still changing if their deposit varied by over 5% plus 0.005 atoms a nm² in the last 30, unless they swing. A swing's mean can depend on the time steps. Bare foreign adatoms that are under 1e-20 a site name no solid, unless the face also holds islands of them, or bare carbon chains.", "crowding": "A fragment's binding weakens as in DFT's layers of it, or of one with the same two or more atoms other than H, and steeply beyond the densest, which a small cell can make too sharp for a large ligand. Any other, and NH3, is raised by the layer's spreading pressure times its van der Waals footprint, and if it's volatile by at most its binding. Any attraction in DFT's layers is left out, unless single atoms gather into islands. A gas with a calculated vapour pressure counts as volatile above 1e-4 Pa, a sharp switch that can itself start or stop the growth. Only this cycle's own layers lend their curves, so another cycle on this face may crowd the same fragment differently. A molecule that may lie on top of the layer takes almost no room, so one that evaporates slowly can pile up past a layer. A metal complex's saddle is raised as its reactants are, and any other by the mean of its two sides. There are no hydrogen bonds between unlike species, so NH3 and H2O are hindered too much. In 5678 of our rev-vdW-DF2 calculations of a fragment or a saddle in a layer of another, made after this rule was chosen, the mean rise was 0.52 eV, and 0.80 eV by this rule, whose mean error was 0.50 eV (77% of the rises' mean size). 40% of those layers were of O, CO, Cl or F, and 75% on pure metals. A full layer can jam, since a step's products need their whole size in it, which can give a false lack of growth. Growth can be very sensitive to those sizes: making one residue 7% smaller cut one cycle's a hundredfold, and giving fragments that differ only in H their own sizes, in place of one, moved some onsets by over 200 K, in several functionals alike. The model also assumes that H crowds only H, that bare metal atoms crowd only each other, that a co-reactant's own O, N, halogen, Si, B, Al or Zn species crowd only each other (but for O beside a halide or oxide precursor), and that all the rest crowd each other. In DFT's layers those groups do crowd each other. The assumption stands in for a real layer's defects and for reactions on top of it, so the groups' amounts can add up to more than a real face holds. One further run has a single group. Where a layer was calculated in two cells, and its lone fragment binds more strongly in the wider one than in the narrower, that gain is left out, as is any smaller repulsion."}, "checks_against_measurements": ["This model missed our pass mark against published processes (70% of each outcome right, and temperatures within 50 K, better than guessing their median and 75% in order). So did an earlier version, whose cases guided its changes. It ran at its own doses, on flat faces, and is fitted to no case, but wasn't built blind to any. Growth counted, self-limited or not, at any temperature that the paper tried, unless one foreign solid stayed favoured. The figures are rev-vdW-DF2's. Its new cases are too few for a pass. Of 6 processes that grew the metal, it grew it in 3, but all of those are just old cases with one more dose. In 6 that grew an oxide or a nitride, it grew no metal, but nothing else either. For 7 precursors, its temperatures of decomposition were a mean 219 K from the published ones (42% of the absolute temperature; +162 K with its sign), or 120 K (23%; +40 K) if their carbon can become graphite, against 85 K for guessing their median. Many of the published ones are only upper bounds, and one is disputed. On the old cases, which are no test of the changes, it grew the metal in 19 of the 24 that did (RPBE in 4, and rev-vdW-DF2 in 2 if every adsorbate crowds every other), and wrongly in 3 of the 11 that didn't. It was off by 78 K (16%; +58 K) in 18 lowest reported temperatures of growth, against 47 K for guessing, and by 267 K (50%; +255 K) in 8 of decomposition, or 126 K (24%; +37 K) with graphite, against 86 K. Temperatures outside 50 to 650 °C count as those ends, and without graphite 9 of the 15 precursors didn't decompose below 650 °C. Most of the processes that grew the metal burn the ligands of Ru, Rh or Ir, and none confirms the model's growth from a chloride, or of a silicide or an aluminide.", "Against the tabulated enthalpies of 26 whole reactions of 12 precursors (halides, carbonyls and RuO₄), for each molecule of precursor, the mean absolute error was 1.57 eV (47% of the mean size) in rev-vdW-DF2, 1.59 (47%) in r²SCAN+rVV10, 1.94 (57%) in optB88-vdW and 1.76 (52%) in RPBE. Every one was too far uphill in every method, so the methods' spread doesn't show this error. VASP repeated three of them in all but RPBE, and was a further 0.05 to 0.36 eV uphill (2% to 13% of the error). In rev-vdW-DF2, 93 differences between them of over 0.3 eV (5.1 on average) were 15% off, and 95% had the right sign. So rev-vdW-DF2 missed our pass mark (0.5 eV and 15%). For 3 that burn two precursors' ligands, the mean absolute error was 5.53 eV (8.9% of the mean size) in rev-vdW-DF2, 4.46 (7.1%) in r²SCAN+rVV10, 5.67 (9.1%) in optB88-vdW and 4.88 (7.8%) in RPBE. So rev-vdW-DF2 missed our pass mark (the same).", "Against 15 barriers of small molecules on Ru, Rh, Ir and NiAl, derived from measurements (three are those of functionals that match molecular beams, one of them RPBE), the mean absolute error was 0.41 eV (46% of the mean size) in rev-vdW-DF2, 0.50 (55%) in r²SCAN+rVV10, 0.35 (39%) in optB88-vdW and 0.16 (18%) in RPBE. On average rev-vdW-DF2 put the 7 from the gas 0.56 eV (77%) too low, the 5 splittings on the surface 0.29 eV (31%) too low and the 3 recombinations 0.28 eV (22%) too high. In rev-vdW-DF2, 29 differences between them of over 0.2 eV (0.87 on average) were 58% off, and 86% had the right sign. So rev-vdW-DF2 missed our pass mark (0.2 eV and 25%, with differences under 50% off and 85% right in sign). RPBE met it. Trends between faces are barely tested. No measured case had a halogen, a precursor or a large ligand, or was on Mo or a silicide.", "Against 9 binding energies of H, O and small molecules on Ru, Rh and Ir, derived from measurements, the mean absolute error was 0.33 eV (29% of the mean size) in rev-vdW-DF2, 0.49 (43%) in r²SCAN+rVV10, 0.33 (29%) in optB88-vdW and 0.29 (25%) in RPBE. In rev-vdW-DF2, all of them were too strong. RPBE's error is mostly that of NH₃ and two alkanes, which it binds too weakly or not at all. In rev-vdW-DF2, 7 differences between them of over 0.2 eV (0.61 on average) were 25% off, and 100% had the right sign. So rev-vdW-DF2 missed our pass mark (0.2 eV and 25%, with differences under 50% off and 85% right in sign). Trends between faces are barely tested. No measured case had a halogen, a precursor or a large ligand, or was on Mo or a compound."], "this_network": {"fragments": 66, "steps": {"with a saddle": 95, "with an estimated top": 1}, "layers": 12}, "how_steps_are_given": "Each functional's list is the reaction energy and the barrier (electronic, in eV), and log10 of the rate constant per second at 200, 300 and 400 °C. All are for the bare face, and count from reactants that lie apart, so crowding changes them. A rate is the constant times each reactant's coverage, and a landing's is for one site at its dose's pressure. The bonds and the prefactor are rev-vdW-DF2's, and the prefactor goes with the electronic barrier at 300 °C. The lists of fastest steps rank only scissions, chosen transfers and desorption, and not additions or most other reverse steps, which may be faster.", "cycle": {"simulation": "rev-vdW-DF2's at 450 °C", "outcome": "self-limited growth", "its last cycle's balance for each Ir atom, to two figures, without traces but with side reactions, which an endless supply of gas can make huge": "IrCp(CO)2(g) + 10 H2O(g) → Ir(s) + 5.7 CO2(g) + 1.1 CO(g) + 13 H2(g)", "route": "One closed route along that cycle's net flows, for one unit of Ir. Others run beside it, so its net reaction needn't be the balance.", "net": {"reaction": "IrCp(CO)2(g) + 12 H2O(g) → Ir(s) + 7 CO2(g) + 29/2 H2(g)", "electronic energy, and free energy at 200, 300 and 400 °C with each gas at 1 bar, in eV": {"rev-vdW-DF2": [3.55, -3.01, -3.85, -4.74], "r²SCAN+rVV10": [4.65, -1.9, -2.75, -3.63], "optB88-vdW": [2.98, -3.58, -4.42, -5.31], "RPBE": [3.43, -3.12, -3.97, -4.85]}, "agreement": "The functionals agree on the sign at 300 °C, where they differ by up to 1.67 eV, or 45% of its mean size.", "by_other_methods": {"about": "Enthalpy at 298 K, partly from measurement. The gases and the solid's free atoms are in each method, in Gaussians, with rev-vdW-DF2's vibrations. The atoms condense by their elements' measured enthalpies of sublimation (CRC Handbook, 2000), and a compound forms from its elements in rev-vdW-DF2. It has no spin–orbit coupling, whose lowering of a heavy atom would put deposition further downhill. No rate or simulation uses it. Against the tabulated enthalpies of 12 reductions of gaseous halides and oxides by H₂, the mean absolute error was 0.46 eV (20% of the mean size) in ωB97M-V, 0.55 (23%) in ωB97M(2) and 0.35 (15%) in CCSD(T). So ωB97M-V missed our pass mark (0.5 eV and 15%). On the 26 reactions by which the slabs' methods were checked, the mean absolute error was 0.72 eV (21% of the mean size) in ωB97M-V, 0.85 (25%) in ωB97M(2) and 0.32 (9.4%) in CCSD(T). On the 3 that burn ligands, the mean absolute error was 1.68 eV (2.7% of the mean size) in ωB97M-V, 1.68 (2.7%) in ωB97M(2) and 0.32 (2.1%) in CCSD(T) (on the 1 that gave a value). No scored case had Rh or Ir.", "enthalpy_at_25_°C_eV": {"CCSD(T)": 3.81, "ωB97M-V": 3.49, "ωB97M(2)": 3.85}}}, "doses": [{"dose": "IrCp(CO)2", "sum": "IrCp(CO)2(g) + 2 O* → Ir(s) + CCHCHCHC* + 2 CO2(g) + H2(g)", "steps": [{"step": "IrCp(CO)2(g) → IrCp(CO)2*", "rev-vdW-DF2": [-3.55, 0.0, 3.7, 3.6, 3.6], "r²SCAN+rVV10": [-4.08, 0.0, 3.7, 3.6, 3.6], "optB88-vdW": [-3.45, 0.0, 3.7, 3.6, 3.6], "RPBE": [-1.36, 0.0, 3.7, 3.6, 3.6]}, {"step": "IrCp(CO)2* → IrCp(CO)* + CO*", "rev-vdW-DF2": [-0.35, 0.32, 9.5, 10.2, 10.7], "r²SCAN+rVV10": [-0.42, 0.3, 9.7, 10.4, 10.9], "optB88-vdW": [-0.41, 0.27, 10.1, 10.7, 11.1], "RPBE": [-0.88, 0.0, 13.0, 13.1, 13.1], "bonds_at_the_saddle": "Ir–C 2.41 Å", "log10_prefactor": 13.0}, {"step": "IrCp(CO)* → Ir(Cp)* + CO*", "rev-vdW-DF2": [-0.37, 0.06, 12.0, 12.1, 12.2], "r²SCAN+rVV10": [-0.42, 0.03, 12.3, 12.3, 12.4], "optB88-vdW": [-0.39, 0.05, 12.1, 12.2, 12.3], "RPBE": [-0.55, 0.04, 12.2, 12.3, 12.3], "bonds_at_the_saddle": "Ir–C 2.47 Å", "log10_prefactor": 12.6}, {"step": "Ir(Cp)* → Ir* + (Cp)*", "note": "Its top is the highest of several saddles.", "rev-vdW-DF2": [0.58, 1.16, -0.8, 1.2, 2.6], "r²SCAN+rVV10": [0.58, 1.19, -1.2, 0.9, 2.3], "optB88-vdW": [0.65, 1.24, -1.7, 0.4, 1.9], "RPBE": [1.27, 1.9, -8.7, -5.4, -3.0], "bonds_at_the_saddle": "Ir–C 2.44 Å", "log10_prefactor": 11.4}, {"step": "(Cp)* → cyclo[CCHCHCHCH]* + H*", "rev-vdW-DF2": [0.6, 1.15, 2.8, 4.7, 6.0], "r²SCAN+rVV10": [0.56, 1.15, 2.8, 4.7, 6.0], "optB88-vdW": [0.66, 1.21, 2.1, 4.1, 5.6], "RPBE": [0.68, 1.21, 2.2, 4.2, 5.6], "bonds_at_the_saddle": "C–H 1.57 Å", "log10_prefactor": 14.8}, {"step": "cyclo[CCHCHCHCH]* → CHCHCHCHC*", "rev-vdW-DF2": [-0.77, 0.88, 4.1, 5.6, 6.8], "r²SCAN+rVV10": [-0.87, 0.86, 4.3, 5.9, 7.0], "optB88-vdW": [-0.73, 0.92, 3.6, 5.3, 6.5], "RPBE": [-0.75, 0.9, 3.9, 5.5, 6.7], "bonds_at_the_saddle": "C–C 2.00 Å", "log10_prefactor": 13.4}, {"step": "CHCHCHCHC* → CCHCHCHC* + H*", "rev-vdW-DF2": [-0.17, 0.52, 9.1, 9.9, 10.5], "r²SCAN+rVV10": [-0.21, 0.49, 9.4, 10.2, 10.7], "optB88-vdW": [-0.2, 0.55, 8.8, 9.7, 10.3], "RPBE": [-0.25, 0.49, 9.4, 10.1, 10.7], "bonds_at_the_saddle": "C–H 1.32 Å", "log10_prefactor": 14.4}, {"step": "CO* + O* → CO2*", "times": "2", "rev-vdW-DF2": [0.8, 1.28, -0.9, 1.5, 3.2], "r²SCAN+rVV10": [0.99, 1.42, -2.3, 0.4, 2.2], "optB88-vdW": [0.75, 1.3, -1.0, 1.4, 3.0], "RPBE": [0.36, 1.35, -1.5, 1.0, 2.7], "bonds_at_the_saddle": "O–C 1.76 Å", "log10_prefactor": 12.8}, {"step": "CO2* → CO2(g)", "times": "2", "rev-vdW-DF2": [0.17, 0.17, 12.3, 12.5, 12.6], "r²SCAN+rVV10": [0.26, 0.26, 11.4, 11.7, 11.9], "optB88-vdW": [0.22, 0.22, 11.8, 12.0, 12.2], "RPBE": [-0.1, 0.0, 13.0, 13.1, 13.1], "log10_prefactor": 14.0}, {"step": "2 H* → H2*", "rev-vdW-DF2": [0.96, 1.01, 4.0, 6.0, 7.3], "r²SCAN+rVV10": [1.18, 1.19, 2.2, 4.4, 6.0], "optB88-vdW": [0.88, 0.95, 4.7, 6.5, 7.8], "RPBE": [0.77, 0.93, 4.9, 6.7, 7.9], "bonds_at_the_saddle": "H–H 0.76 Å", "log10_prefactor": 14.9}, {"step": "H2* → H2(g)", "rev-vdW-DF2": [0.05, 0.05, 11.1, 11.0, 11.0], "r²SCAN+rVV10": [0.06, 0.06, 11.0, 10.9, 10.9], "optB88-vdW": [0.06, 0.06, 11.0, 10.9, 10.9], "RPBE": [-0.02, 0.0, 11.8, 11.6, 11.5], "log10_prefactor": 11.4}, {"step": "Ir* → Ir(s)", "reaction_energy_eV": {"rev-vdW-DF2": -1.83, "r²SCAN+rVV10": -1.93, "optB88-vdW": -1.73, "RPBE": -1.72}}]}, {"dose": "H2O", "sum": "CCHCHCHC* + 12 H2O(g) → 5 CO2(g) + 27/2 H2(g) + 2 O*", "steps": [{"step": "CCHCHCHC* → CHCHCHC* + C*", "rev-vdW-DF2": [0.59, 1.66, -4.9, -1.9, 0.2], "r²SCAN+rVV10": [0.45, 1.64, -4.8, -1.8, 0.3], "optB88-vdW": [0.71, 1.67, -5.1, -2.1, 0.1], "RPBE": [0.73, 1.72, -5.6, -2.5, -0.3], "bonds_at_the_saddle": "C–C 2.58 Å", "log10_prefactor": 12.6}, {"step": "CHCHCHC* → CCHCHC* + H*", "rev-vdW-DF2": [-0.28, 0.32, 11.0, 11.4, 11.7], "r²SCAN+rVV10": [-0.36, 0.27, 11.6, 11.9, 12.1], "optB88-vdW": [-0.21, 0.43, 9.9, 10.5, 11.0], "RPBE": [-0.22, 0.39, 10.3, 10.8, 11.2], "bonds_at_the_saddle": "C–H 1.46 Å", "log10_prefactor": 14.3}, {"step": "CCHCHC* → CHCHC* + C*", "rev-vdW-DF2": [0.53, 1.65, -3.9, -0.9, 1.2], "r²SCAN+rVV10": [0.42, 1.69, -4.3, -1.3, 0.9], "optB88-vdW": [0.54, 1.65, -4.0, -0.9, 1.2], "RPBE": [0.57, 1.69, -4.3, -1.2, 0.9], "bonds_at_the_saddle": "C–C 2.13 Å", "log10_prefactor": 13.6}, {"step": "CHCHC* → CHC* + CH*", "rev-vdW-DF2": [0.0, 1.27, 0.6, 2.9, 4.5], "r²SCAN+rVV10": [-0.08, 1.32, 0.2, 2.5, 4.1], "optB88-vdW": [0.05, 1.3, 0.4, 2.7, 4.3], "RPBE": [0.01, 1.29, 0.5, 2.8, 4.4], "bonds_at_the_saddle": "C–C 2.00 Å", "log10_prefactor": 14.1}, {"step": "H2O(g) → H2O*", "times": "12", "rev-vdW-DF2": [-0.53, 0.0, 5.3, 5.2, 5.2], "r²SCAN+rVV10": [-0.7, 0.0, 5.3, 5.2, 5.2], "optB88-vdW": [-0.52, 0.0, 5.3, 5.2, 5.2], "RPBE": [-0.08, 0.0, 3.5, 3.5, 3.6]}, {"step": "CHC* → CH* + C*", "rev-vdW-DF2": [-0.72, 0.72, 5.1, 6.4, 7.3], "r²SCAN+rVV10": [-0.79, 0.73, 5.1, 6.4, 7.3], "optB88-vdW": [-0.68, 0.74, 5.0, 6.3, 7.2], "RPBE": [-0.65, 0.76, 4.8, 6.1, 7.1], "bonds_at_the_saddle": "C–C 2.29 Å", "log10_prefactor": 12.8}, {"step": "CH* → C* + H*", "times": "2", "rev-vdW-DF2": [0.47, 1.1, 2.6, 4.5, 5.8], "r²SCAN+rVV10": [0.37, 1.05, 3.2, 4.9, 6.2], "optB88-vdW": [0.5, 1.17, 1.9, 3.9, 5.3], "RPBE": [0.54, 1.17, 1.9, 3.9, 5.3], "bonds_at_the_saddle": "C–H 1.53 Å", "log10_prefactor": 14.2}, {"step": "2 H* → H2*", "times": "27/2", "values": "as above"}, {"step": "H2* → H2(g)", "times": "27/2", "values": "as above"}, {"step": "CO2* → CO2(g)", "times": "5", "values": "as above"}, {"step": "COH* → CO* + H*", "times": "5", "rev-vdW-DF2": [-0.7, 1.08, 2.9, 4.6, 5.8], "r²SCAN+rVV10": [-0.79, 1.15, 2.1, 4.0, 5.3], "optB88-vdW": [-0.8, 1.11, 2.5, 4.3, 5.6], "RPBE": [-0.86, 1.13, 2.3, 4.1, 5.4], "bonds_at_the_saddle": "O–H 1.33 Å", "log10_prefactor": 14.1}, {"step": "CO* + O* → CO2*", "times": "5", "values": "as above"}, {"step": "H2O* + O* → 2 OH*", "times": "12", "rev-vdW-DF2": [0.49, 0.49, 6.8, 7.7, 8.4], "r²SCAN+rVV10": [0.47, 0.47, 7.0, 7.9, 8.5], "optB88-vdW": [0.48, 0.48, 6.8, 7.8, 8.4], "RPBE": [0.58, 0.58, 5.8, 6.9, 7.7], "bonds_at_the_saddle": "O–H 1.23 Å, H–O 1.20 Å", "log10_prefactor": 12.0}, {"step": "OH* + C* → COH*", "times": "5", "rev-vdW-DF2": [-0.81, 0.9, 3.6, 5.3, 6.5], "r²SCAN+rVV10": [-0.68, 1.03, 2.3, 4.2, 5.5], "optB88-vdW": [-0.81, 0.89, 3.7, 5.4, 6.6], "RPBE": [-1.01, 0.8, 4.7, 6.2, 7.2], "bonds_at_the_saddle": "C–O 2.12 Å", "log10_prefactor": 13.2}, {"step": "OH* → H* + O*", "times": "19", "rev-vdW-DF2": [-0.26, 0.92, 4.7, 6.2, 7.2], "r²SCAN+rVV10": [-0.29, 1.03, 3.5, 5.2, 6.4], "optB88-vdW": [-0.25, 0.96, 4.4, 5.9, 7.0], "RPBE": [-0.2, 0.97, 4.2, 5.8, 6.8], "bonds_at_the_saddle": "O–H 1.43 Å", "log10_prefactor": 14.3}]}]}, "competing_reactions": {"fastest_steps_of_each_reactant_and_ligand": {"IrCp(CO)2*": [{"step": "IrCp(CO)2* → IrCp(CO)* + CO*", "values": "as above"}, {"step": "IrCp(CO)2* → Ir(CO)2* + (Cp)*", "rev-vdW-DF2": [-0.21, 0.41, 9.0, 9.7, 10.2], "r²SCAN+rVV10": [-0.23, 0.41, 9.0, 9.7, 10.2], "optB88-vdW": [-0.23, 0.43, 8.7, 9.5, 10.0], "RPBE": [-0.46, 0.43, 8.7, 9.5, 10.0], "bonds_at_the_saddle": "Ir–C 2.40 Å", "log10_prefactor": 13.3}, {"step": "IrCp(CO)2* → Ir(cyclo[CCHCHCHCH])(CO)2* + H*", "rev-vdW-DF2": [-0.34, 0.69, 7.1, 8.2, 9.0], "r²SCAN+rVV10": [-0.44, 0.62, 7.9, 8.9, 9.5], "optB88-vdW": [-0.29, 0.8, 5.9, 7.3, 8.2], "RPBE": [-0.31, 0.69, 7.2, 8.3, 9.0], "bonds_at_the_saddle": "C–H 1.44 Å", "log10_prefactor": 14.3}, {"step": "IrCp(CO)2* → IrCp(CO)2(g)", "rev-vdW-DF2": [3.55, 3.55, -18.5, -11.9, -7.3], "r²SCAN+rVV10": [4.08, 4.08, -24.1, -16.6, -11.3], "optB88-vdW": [3.45, 3.45, -17.4, -11.0, -6.6], "RPBE": [1.36, 1.36, 4.8, 7.3, 9.1], "log10_prefactor": 19.3}], "H2O*": [{"step": "H2O* → H2O(g)", "rev-vdW-DF2": [0.53, 0.53, 10.0, 10.8, 11.3], "r²SCAN+rVV10": [0.7, 0.7, 8.2, 9.3, 10.1], "optB88-vdW": [0.52, 0.52, 10.1, 10.9, 11.4], "RPBE": [0.08, 0.08, 13.0, 13.1, 13.1], "log10_prefactor": 15.5}, {"step": "H2O* + O* → 2 OH*", "values": "as above"}, {"step": "H2O* → OH* + H*", "rev-vdW-DF2": [0.23, 0.79, 5.2, 6.3, 7.1], "r²SCAN+rVV10": [0.18, 0.86, 4.5, 5.7, 6.6], "optB88-vdW": [0.23, 0.81, 5.0, 6.2, 7.0], "RPBE": [0.38, 0.87, 4.4, 5.7, 6.6], "bonds_at_the_saddle": "O–H 1.48 Å", "log10_prefactor": 13.3}], "(Cp)*": [{"step": "(Cp)* → cyclo[CCHCHCHCH]* + H*", "values": "as above"}, {"step": "(Cp)* → CHCHCHCHCH*", "rev-vdW-DF2": [0.11, 1.13, 1.6, 3.7, 5.1], "r²SCAN+rVV10": [0.09, 1.17, 1.3, 3.4, 4.8], "optB88-vdW": [0.15, 1.19, 1.0, 3.2, 4.7], "RPBE": [0.19, 1.21, 0.9, 3.0, 4.5], "bonds_at_the_saddle": "C–C 2.02 Å", "log10_prefactor": 13.6}], "CO*": [{"step": "CO* → CO(g)", "rev-vdW-DF2": [2.18, 2.18, -6.5, -2.7, 0.0], "r²SCAN+rVV10": [2.43, 2.43, -9.2, -4.8, -1.8], "optB88-vdW": [2.13, 2.13, -6.0, -2.3, 0.4], "RPBE": [1.8, 1.8, -2.5, 0.7, 2.9], "log10_prefactor": 16.5}, {"step": "CO* → C* + O*", "rev-vdW-DF2": [1.25, 3.12, -20.5, -14.8, -10.8], "r²SCAN+rVV10": [1.18, 3.24, -21.8, -15.9, -11.8], "optB88-vdW": [1.36, 3.23, -21.7, -15.8, -11.7], "RPBE": [1.66, 3.49, -24.5, -18.1, -13.6], "bonds_at_the_saddle": "C–O 1.82 Å", "log10_prefactor": 12.6}]}, "the_precursor_alone": {"about": "One dose and purge of the precursor on the clean face at 400 °C, in rev-vdW-DF2's simulation.", "gases_given_off_less_taken_up_per_nm2": {"CO(g)": 8.4, "IrCp(CO)2(g)": -4.2, "H2(g)": 3.7, "CpH(g)": 0.31}, "left_on_each_nm2": {"CCHCHCHC*": 3.9}, "one_of_its_routes": "IrCp(CO)2(g) → Ir(s) + CCHCHCHC* + 2 CO(g) + H2(g)", "steps": [{"step": "IrCp(CO)2(g) → IrCp(CO)2*", "values": "as above"}, {"step": "IrCp(CO)2* → IrCp(CO)* + CO*", "values": "as above"}, {"step": "IrCp(CO)* → Ir(Cp)* + CO*", "values": "as above"}, {"step": "Ir(Cp)* → Ir* + (Cp)*", "values": "as above"}, {"step": "(Cp)* → cyclo[CCHCHCHCH]* + H*", "values": "as above"}, {"step": "cyclo[CCHCHCHCH]* → CHCHCHCHC*", "values": "as above"}, {"step": "CHCHCHCHC* → CCHCHCHC* + H*", "values": "as above"}, {"step": "CO* → CO(g)", "times": "2", "values": "as above"}, {"step": "2 H* → H2*", "values": "as above"}, {"step": "H2* → H2(g)", "values": "as above"}, {"step": "Ir* → Ir(s)", "values": "as above"}]}, "by_thermodynamics": {"about": "Each reactant's most favourable overall reaction by itself or with the film, whatever its rate, among the calculated solids and this network's gases, by rev-vdW-DF2's free energy at 300 °C.", "IrCp(CO)2": {"reaction": "IrCp(CO)2(g) → Ir(s) + 19/4 C(s) + CO2(g) + 5/4 CH4(g)", "electronic energy, and free energy at 200, 300 and 400 °C with each gas at 1 bar, in eV": {"rev-vdW-DF2": [-3.67, -4.13, -4.22, -4.3], "r²SCAN+rVV10": [-3.79, -4.25, -4.34, -4.42], "optB88-vdW": [-3.68, -4.13, -4.22, -4.31], "RPBE": [-2.6, -3.05, -3.14, -3.23]}, "agreement": "The functionals agree on the sign at 300 °C, where they differ by up to 1.20 eV, or 30% of its mean size."}, "H2O": "none"}, "decomposition_in_the_gas": {"method": "Single points in Gaussian bases in our DFT code, on PBE0-D3(BJ) structures, for the single steps that a search with the learned potential OrbMol-v2 found likeliest. Saddles have transition-state theory's rates, and bonds that break without one a ceiling, from rejoining at every collision. The rates are for 10 Pa of the vapour in 100 Pa of N2, and are forward ones alone, so less is lost where the products rejoin. Surfaces, chains and routes of several steps aren't counted, and can be far faster. Against 5 measured rates of silanes' and aluminium alkyls' eliminations at high pressure, the rates were off by a mean factor of 18.1 in ωB97M-V, 19.8 in PBE0-D3(BJ) and 86.0 in r²SCAN-D4. As free-energy barriers, in ωB97M-V, 8 differences between them of over 0.2 eV (0.68 on average) were 29% off, and 100% had the right sign. So ωB97M-V missed our pass mark (tenfold, with differences under 50% off and 85% right in sign). No transition metal's rate was checked, nor the slowing at low pressure. These rates aren't in the simulation.", "IrCp(CO)2": {"fastest_at_400_°C": "IrCp(CO)2 → IrCp(CO) + CO", "doubts": ["Some of these results are doubtful; see the notes after them."], "log10 of a ceiling on the calculated channels' forward rate per second at 200, 300 and 400 °C": {"ωB97M-V": [-11.3, -6.1, -2.4], "PBE0-D3(BJ)": [-14.3, -8.5, -4.5], "r²SCAN-D4": [-14.4, -8.6, -4.6], "ωB97M(2)": [-14.0, -8.3, -4.4], "CCSD(T)": [-12.7, -7.2, -3.4]}, "notes_on_the_results": {"doubts": ["The fastest channel, IrCp(CO)2 → IrCp(CO) + CO, needs a change of spin, so its real rate may be lower by many powers of ten."]}}, "H2O": {"fastest_at_400_°C": "H2O → OH + H", "log10 of a ceiling on the calculated channels' forward rate per second at 200, 300 and 400 °C": {"ωB97M-V": [-45.4, -36.0, -29.4], "PBE0-D3(BJ)": [-44.1, -35.0, -28.5], "r²SCAN-D4": [-44.1, -34.9, -28.5], "ωB97M(2)": [-45.7, -36.3, -29.6], "CCSD(T)": [-45.7, -36.3, -29.6]}}}}, "simulated_growth": {"about": "Simulated every 25 °C. Growth is the metal's atoms a nm² in the last cycle, and counts from 0.15. It's unlimited, as in chemical vapour deposition, if it's over 30 or if a dose of the precursor by itself still deposits over a quarter as much after 200 to 1,900 s of it, on the shared steps, which lack any traps or routes that this cycle's add. That deposit may then still be changing, by tenfold or more. What one reactant deposits otherwise is named at about that share, and etching is a net loss of the metal. Such rates assume an endless supply of gas. Self-limited growth needn't be saturated, since the cycle may clear the residues that stop a reactant by itself. A window is where growth is self-limited, the metal's share of the deposit is within 9 at.% of the film's, the precursor doesn't go on depositing with its residues, and no foreign solid is named. One is named only if it's favoured at the end of every dose (in unlimited growth, of the precursor's), among the elements and the incomplete set of compounds, nearly all binary, that were calculated. The face also has to hold over one atom a nm² of each of its foreign elements, even if only in whole ligands, so a solid may be favoured within a window too. Of several, the one that gains most for each of its atoms is named, though another may be more stable. All four functionals put every checked deposition from a halide, a carbonyl or RuO4 too far uphill, by about half of its enthalpy's mean size, so a lack of growth, or etching, may be false even where they agree.", "doubt": "As the precursor lands, a ligand already lets go of much of its hold on the metal, so its binding includes that, and its first barriers aren't those of the whole molecule. Whether a search finds such a form is partly chance, and can make similar precursors' binding differ by over 2 eV. The precursor's carbon has no sink in the model's main runs, so any that stays shuts the face, and limits the growth by assumption. A lack of deposition by the precursor alone, or a window's upper end, is therefore no sign that it's stable. In the other limit, if its carbon can also become graphite with no barrier, which may be too easy, the precursor alone first goes on depositing at 450 °C in rev-vdW-DF2. Only bare C atoms and chains become graphite, so any other fragments can jam the face, and delay that by over 100 K.", "rev-vdW-DF2": {"outcomes": {"50 to 75 °C": "no growth of Ir", "100 to 425 °C": "no growth of Ir, with solid C favoured", "450 to 650 °C": "self-limited growth"}, "°C": [100, 150, 200, 250, 300, 350, 400], "Ir in a cycle": [0.014, 0, 0, 0, 0, 0, 0], "Ir from the precursor alone, with no sink for its carbon": [0, 0.024, 0, 0, 0, 0, 0], "Ir from the precursor alone, if its residues can form solids, and its carbon graphite, with no barrier": [0, 0.024, 0, 0, 0, 0, 0], "still_changing_in_the_last_cycle": "125 °C", "earlier_cycles_that_did_grow_where_the_last_doesn't,_if_ten_or_more": {"150 °C": 12}, "C left in broken ligands by its first dose": [8.5, 6.3, 13, 19, 19, 19, 19], "at_400_°C_where_the_cycles_give_no_growth": {"left_on_each_nm2": {"O*": 7.8, "CCHCHCHC*": 2.1, "CCHCHC*": 2.0}, "most_limiting_step": "CCHCHCHC* → CHCHCHC* + C*, in the dose and purge of H2O. Its barrier on the bare face is 1.66 eV. Made ten times faster both ways, it raises the growth a few cycles later from 0.0016 to 4.2, the most of 33 tried that pile up no residue. Over the last 20 of 200 more cycles the mean growth is 4.2 with that haste, and 0.001 without."}}, "r²SCAN+rVV10": {"outcomes": {"50 to 100 °C": "no growth of Ir", "125 to 450 °C": "no growth of Ir, with solid C favoured", "475 to 650 °C": "self-limited growth"}, "°C": [100, 150, 200, 250, 300, 350, 400], "Ir in a cycle": [0, 0.0098, 0, 0, 0, 0, 0], "Ir from the precursor alone, with no sink for its carbon": [0, 0.024, 0, 0, 0, 0, 0], "Ir from the precursor alone, if its residues can form solids, and its carbon graphite, with no barrier": [0, 0.024, 0, 0, 0, 0, 0], "still_changing_in_the_last_cycle": "150 °C", "earlier_cycles_that_did_grow_where_the_last_doesn't,_if_ten_or_more": {"150 °C": 11}, "C left in broken ligands by its first dose": [5.2, 5.3, 6.8, 19, 19, 19, 19], "at_400_°C_where_the_cycles_give_no_growth": {"left_on_each_nm2": {"O*": 7.8, "CCHCHCHC*": 3.5, "CCHCHC*": 0.4}, "most_limiting_step": "None was confirmed. Making CCHCHCHC* → CHCHCHC* + C* ten times faster both ways raises the growth a few cycles later from 0.00042 to 0.001, the most of 27 tried that pile up no residue, but that gain fades. Over the last 20 of 200 more cycles the mean growth is 0.00022 with that haste, and 0.00035 without. No other step was followed so long."}}, "optB88-vdW": {"outcomes": {"50 to 100 °C": "no growth of Ir", "125 to 425 °C": "no growth of Ir, with solid C favoured", "450 °C": "self-limited growth, with solid C favoured", "475 to 650 °C": "self-limited growth"}, "°C": [100, 150, 200, 250, 300, 350, 400], "Ir in a cycle": [0, 0.021, 0, 0, 0, 0, 0], "Ir from the precursor alone, with no sink for its carbon": [0, 0.019, 0, 0, 0, 0, 0], "Ir from the precursor alone, if its residues can form solids, and its carbon graphite, with no barrier": [0, 0.019, 0, 0, 0, 0, 0], "still_changing_in_the_last_cycle": "150 °C", "earlier_cycles_that_did_grow_where_the_last_doesn't,_if_ten_or_more": {"175 °C": 11}, "C left in broken ligands by its first dose": [2.9, 2.2, 2.5, 17, 19, 19, 19], "at_400_°C_where_the_cycles_give_no_growth": {"left_on_each_nm2": {"O*": 7.8, "CCHCHCHC*": 2.1, "CCHCHC*": 2.0}, "most_limiting_step": "CHCHC* → CHC* + CH*, in the dose and purge of H2O. Its barrier on the bare face is 1.30 eV. Made ten times faster both ways, it raises the growth a few cycles later from 0.0017 to 0.0034, the most of 35 tried that pile up no residue. Over the last 20 of 200 more cycles the mean growth is 0.0038 with that haste, and 0.0013 without."}}, "RPBE": {"outcomes": {"50 to 100 °C": "no growth of Ir", "125 to 425 °C": "no growth of Ir, with solid C favoured", "450 to 600 °C": "self-limited growth, with solid C favoured", "625 to 650 °C": "self-limited growth"}, "°C": [100, 150, 200, 250, 300, 350, 400], "Ir in a cycle": [0, 0, 0, 0.0094, 0, 0, 0], "Ir from the precursor alone, with no sink for its carbon": [0, 0, 0, 0, 0.0099, 0.014, 0], "Ir from the precursor alone, if its residues can form solids, and its carbon graphite, with no barrier": [0, 0, 0, 0, 0.01, 0.017, 2.1], "still_changing_in_the_last_cycle": "275 °C", "C left in broken ligands by its first dose": [0, 0, 0, 0.023, 0.49, 5.5, 13], "at_400_°C_where_the_cycles_give_no_growth": {"left_on_each_nm2": {"CCHCHC*": 4.3, "O*": 3.7}}}, "rev-vdW-DF2, if every adsorbate crowds every other": {"50 to 75 °C": "no growth of Ir", "100 to 475 °C": "no growth of Ir, with solid C favoured", "500 to 650 °C": "self-limited growth"}}, "one_simulated_cycle": {"about": "Cycle 100 of rev-vdW-DF2's simulation at 450 °C, on each nm². Only the largest amounts are given.", "doses": [{"dose": "IrCp(CO)2", "gases_given_off_less_taken_up": {"CO2(g)": 4.5, "IrCp(CO)2(g)": -4.0, "CO(g)": 3.7, "H2(g)": 2.6, "H2O(g)": 1.2, "CpH(g)": 0.16, "C2H2(g)": 0.02}, "left_after_its_purge": {"CCHCHCHC*": 3.8, "O*": 1.9, "CCHCHC*": 0.14}}, {"dose": "H2O", "gases_given_off_less_taken_up": {"H2(g)": 50, "H2O(g)": -44, "CO2(g)": 19, "CO(g)": 0.67, "O2(g)": 0.01}, "left_after_its_purge": {"O*": 7.6}}]}, "simulated_window_up_to_400_°C": {"rev-vdW-DF2": "none", "r²SCAN+rVV10": "none", "optB88-vdW": "none", "RPBE": "none", "agreement": "No functional has one.", "rev-vdW-DF2, if every adsorbate crowds every other": "none", "solids_within_a_cycle": "At 450 °C rev-vdW-DF2 favours solid C after IrCp(CO)2, by 1.30 eV an atom. The model keeps such atoms on top, for another dose to remove, so a real film may be less pure, or that solid."}}